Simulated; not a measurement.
{"series": "Selective deposition: a molecule's loss from a layer of pyridine on bare TiN(100), by each co-reactant", "what_changes": "the co-reactant", "about": "These values are gathered from the members' own records, and the series may have further members that aren't given here. A pair of members is compared in the methods that have both. The methods disagree on it if two put it in opposite orders, each by more than any stated margin, and it's otherwise too close to tell if one is within that margin. Signs are counted likewise. A percentage is null where the mean size is within the margin. Agreement between methods doesn't show that they're right.", "quantities": [{"quantity": "the energy of the fastest reaction's top, from the reactants, in eV", "methods_and_checks": ["Each member is the first loss from one small, full layer, of a molecule from its better-held half (or of the nearest pairs, for a disulfide). A molecule's going back as it came is left out of the losses by heat. Which sorts were searched depends on what lies near those molecules, such as a proton of the face's, so a difference between members may be their packings' doing. A lower path, or another reaction altogether, may exist. Plane-wave PAW DFT on slabs in the DFT code. Learned potentials proposed the structures, r²SCAN+rVV10 converged them, and any other method is a single point on those. Energies have no zero-point terms. The fastest of the searched reactions is taken for each member, by transition-state theory at 250 °C and 10 Pa, so its sort can change along the series. No rate can exceed the gas's collisions with a site. A star marks what is bound to the surface, and an amorphous face is one small patch, whose sites may not be typical. A product can fall back until its by-product leaves, or until a further step uses it up, which is assumed to take a second. An H atom that splits off an arriving molecule on a metal is assumed not to return. This method's transition states missed our check against measurements: r²SCAN+rVV10 put 18 of 19, mostly of small molecules on silicon and metals, lower against the gas than experiments do, and was off by 0.38 eV on average (76% of their mean size, or 3.7 decades in a rate at 250 °C), and rev-vdW-DF2 by 0.30 eV (59%). A second check judged r²SCAN+rVV10's mean errors by pass marks that we fixed beforehand. Its measurements are mostly of small molecules, and its desorptions mostly of weakly bound ones, near 200 K. The 55 free-energy barriers to desorption from metals were 22% off, mostly too high, which passes, but is no better than guessing one value for all (rev-vdW-DF2 was 30% off, mostly too low, and misses). Without Au and Ag r²SCAN+rVV10's error is 32%, which would miss. The 31 on bare oxides and graphite were 18% off, which passes (rev-vdW-DF2 was 29% off, and misses). The 20 prefactors of desorption were 1.5 decades off, mostly too high, which only just passes, but is no better than guessing one value for all. The 16 free-energy barriers to a first reaction on metals were 26% off, mostly too low, which misses (rev-vdW-DF2 was 26% off, mostly too low, and misses). The 14 free-energy barriers to a layer's decomposition on metals were 51% off, mostly too high, which misses, and is no better than guessing one value for all (rev-vdW-DF2 was 50% off, and misses). The worst was four times too high, in a perfect layer that left its fragments no free site, and 3 more layers gave no value. The 10 chances that a precursor reacts at a collision were 4.2 decades off, too high in 8, which misses, and is no better than guessing one value for all (rev-vdW-DF2 was 4.0 decades off, too high in 8, and misses). About half of those references are our estimates from the dose that saturates a face, whereas the calculation is for its best site. The 12 chances that H₂ or CH₄ reacts at a collision with a metal were 1.6 decades off, too high in 12, which passes (rev-vdW-DF2 was 1.0 decades off, too high in 10, and passes). The 43 full layers' densities were 27% off, which misses. On metals the outcome was right for 42 of 43 molecules that react on heating, and 18 of 27 that leave whole, which misses. Another 5 of its slowest cases hadn't ended. No rate was checked for a precursor of Mo, Ru or Hf, on a native oxide, or for any precursor on a layer. These are calculated steps on ideal slabs, and no forecast of whether or where a film grows, even where the methods agree. A rule that we built on such steps called 22 of 50 published cases of selective deposition rightly (44%), where always saying “no selectivity” gets 25."], "members": [{"member": "H₂ [hydrogen]", "note": "C₅H₄N* + H₂ → pyridine + H*. In r²SCAN+rVV10 its products lie 0.32 eV above that top, which can matter more to its rate. Its cell is the wider one.", "r²SCAN+rVV10": 0.47, "rev-vdW-DF2": 0.5, "optB88-vdW": 0.54}, {"member": "H₂O [water]", "note": "C₅H₄N* + H₂O → pyridine + OH*. Its cell is the wider one. ", "r²SCAN+rVV10": -0.71, "rev-vdW-DF2": -0.59, "optB88-vdW": -0.63}], "agreement": {"margin": 0.03, "all methods": {"on_each_member's_sign": {"agree": 2, "disagree": 0}, "on_each_pair's_order": {"agree": 1, "disagree": 0}}, "rev-vdW-DF2 against r²SCAN+rVV10": {"on_each_member's_sign": {"agree": 2, "disagree": 0}, "on_each_pair's_order": {"agree": 1, "disagree": 0}, "mean_difference": 0.075, "mean_absolute_difference_as_percent_of_the_mean_size": 12.7, "mean_absolute_difference_in_changes_between_members_as_percent_of_their_mean_size": 7.6}, "optB88-vdW against r²SCAN+rVV10": {"on_each_member's_sign": {"agree": 2, "disagree": 0}, "on_each_pair's_order": {"agree": 1, "disagree": 0}, "mean_difference": 0.075, "mean_absolute_difference_as_percent_of_the_mean_size": 12.7, "mean_absolute_difference_in_changes_between_members_as_percent_of_their_mean_size": 0.8}}}, {"quantity": "the fastest reaction's barrier from the bound molecule, in eV", "methods_and_checks": ["Each member is the first loss from one small, full layer, of a molecule from its better-held half (or of the nearest pairs, for a disulfide). A molecule's going back as it came is left out of the losses by heat. Which sorts were searched depends on what lies near those molecules, such as a proton of the face's, so a difference between members may be their packings' doing. A lower path, or another reaction altogether, may exist. Plane-wave PAW DFT on slabs in the DFT code. Learned potentials proposed the structures, r²SCAN+rVV10 converged them, and any other method is a single point on those. Energies have no zero-point terms. The fastest of the searched reactions is taken for each member, by transition-state theory at 250 °C and 10 Pa, so its sort can change along the series. No rate can exceed the gas's collisions with a site. A star marks what is bound to the surface, and an amorphous face is one small patch, whose sites may not be typical. A product can fall back until its by-product leaves, or until a further step uses it up, which is assumed to take a second. An H atom that splits off an arriving molecule on a metal is assumed not to return. This method's transition states missed our check against measurements: r²SCAN+rVV10 put 18 of 19, mostly of small molecules on silicon and metals, lower against the gas than experiments do, and was off by 0.38 eV on average (76% of their mean size, or 3.7 decades in a rate at 250 °C), and rev-vdW-DF2 by 0.30 eV (59%). A second check judged r²SCAN+rVV10's mean errors by pass marks that we fixed beforehand. Its measurements are mostly of small molecules, and its desorptions mostly of weakly bound ones, near 200 K. The 55 free-energy barriers to desorption from metals were 22% off, mostly too high, which passes, but is no better than guessing one value for all (rev-vdW-DF2 was 30% off, mostly too low, and misses). Without Au and Ag r²SCAN+rVV10's error is 32%, which would miss. The 31 on bare oxides and graphite were 18% off, which passes (rev-vdW-DF2 was 29% off, and misses). The 20 prefactors of desorption were 1.5 decades off, mostly too high, which only just passes, but is no better than guessing one value for all. The 16 free-energy barriers to a first reaction on metals were 26% off, mostly too low, which misses (rev-vdW-DF2 was 26% off, mostly too low, and misses). The 14 free-energy barriers to a layer's decomposition on metals were 51% off, mostly too high, which misses, and is no better than guessing one value for all (rev-vdW-DF2 was 50% off, and misses). The worst was four times too high, in a perfect layer that left its fragments no free site, and 3 more layers gave no value. The 10 chances that a precursor reacts at a collision were 4.2 decades off, too high in 8, which misses, and is no better than guessing one value for all (rev-vdW-DF2 was 4.0 decades off, too high in 8, and misses). About half of those references are our estimates from the dose that saturates a face, whereas the calculation is for its best site. The 12 chances that H₂ or CH₄ reacts at a collision with a metal were 1.6 decades off, too high in 12, which passes (rev-vdW-DF2 was 1.0 decades off, too high in 10, and passes). The 43 full layers' densities were 27% off, which misses. On metals the outcome was right for 42 of 43 molecules that react on heating, and 18 of 27 that leave whole, which misses. Another 5 of its slowest cases hadn't ended. No rate was checked for a precursor of Mo, Ru or Hf, on a native oxide, or for any precursor on a layer. These are calculated steps on ideal slabs, and no forecast of whether or where a film grows, even where the methods agree. A rule that we built on such steps called 22 of 50 published cases of selective deposition rightly (44%), where always saying “no selectivity” gets 25."], "members": [{"member": "H₂ [hydrogen]", "note": "C₅H₄N* + H₂ → pyridine + H*. In r²SCAN+rVV10 its products lie 0.32 eV above that top, which can matter more to its rate. Its cell is the wider one.", "r²SCAN+rVV10": 0.65, "rev-vdW-DF2": 0.62, "optB88-vdW": 0.68}, {"member": "H₂O [water]", "note": "C₅H₄N* + H₂O → pyridine + OH*. Its cell is the wider one. ", "r²SCAN+rVV10": 0.29, "rev-vdW-DF2": 0.25, "optB88-vdW": 0.26}], "agreement": {"margin": 0.03, "all methods": {"on_each_member's_sign": {"agree": 2, "disagree": 0}, "on_each_pair's_order": {"agree": 1, "disagree": 0}}, "rev-vdW-DF2 against r²SCAN+rVV10": {"on_each_member's_sign": {"agree": 2, "disagree": 0}, "on_each_pair's_order": {"agree": 1, "disagree": 0}, "mean_difference": -0.035, "mean_absolute_difference_as_percent_of_the_mean_size": 7.4, "mean_absolute_difference_in_changes_between_members_as_percent_of_their_mean_size": 2.8}, "optB88-vdW against r²SCAN+rVV10": {"on_each_member's_sign": {"agree": 2, "disagree": 0}, "on_each_pair's_order": {"agree": 1, "disagree": 0}, "mean_difference": 0.0, "mean_absolute_difference_as_percent_of_the_mean_size": 6.4, "mean_absolute_difference_in_changes_between_members_as_percent_of_their_mean_size": 16.7}}}, {"quantity": "the fastest reaction's effective free-energy barrier G at 250 °C and 10 Pa, in eV, such that its rate for a site is (kT/h) exp(−G/kT)", "methods_and_checks": ["Each member is the first loss from one small, full layer, of a molecule from its better-held half (or of the nearest pairs, for a disulfide). A molecule's going back as it came is left out of the losses by heat. Which sorts were searched depends on what lies near those molecules, such as a proton of the face's, so a difference between members may be their packings' doing. A lower path, or another reaction altogether, may exist. Plane-wave PAW DFT on slabs in the DFT code. Learned potentials proposed the structures, r²SCAN+rVV10 converged them, and any other method is a single point on those. Energies have no zero-point terms. The fastest of the searched reactions is taken for each member, by transition-state theory at 250 °C and 10 Pa, so its sort can change along the series. No rate can exceed the gas's collisions with a site. A star marks what is bound to the surface, and an amorphous face is one small patch, whose sites may not be typical. A product can fall back until its by-product leaves, or until a further step uses it up, which is assumed to take a second. An H atom that splits off an arriving molecule on a metal is assumed not to return. This method's transition states missed our check against measurements: r²SCAN+rVV10 put 18 of 19, mostly of small molecules on silicon and metals, lower against the gas than experiments do, and was off by 0.38 eV on average (76% of their mean size, or 3.7 decades in a rate at 250 °C), and rev-vdW-DF2 by 0.30 eV (59%). A second check judged r²SCAN+rVV10's mean errors by pass marks that we fixed beforehand. Its measurements are mostly of small molecules, and its desorptions mostly of weakly bound ones, near 200 K. The 55 free-energy barriers to desorption from metals were 22% off, mostly too high, which passes, but is no better than guessing one value for all (rev-vdW-DF2 was 30% off, mostly too low, and misses). Without Au and Ag r²SCAN+rVV10's error is 32%, which would miss. The 31 on bare oxides and graphite were 18% off, which passes (rev-vdW-DF2 was 29% off, and misses). The 20 prefactors of desorption were 1.5 decades off, mostly too high, which only just passes, but is no better than guessing one value for all. The 16 free-energy barriers to a first reaction on metals were 26% off, mostly too low, which misses (rev-vdW-DF2 was 26% off, mostly too low, and misses). The 14 free-energy barriers to a layer's decomposition on metals were 51% off, mostly too high, which misses, and is no better than guessing one value for all (rev-vdW-DF2 was 50% off, and misses). The worst was four times too high, in a perfect layer that left its fragments no free site, and 3 more layers gave no value. The 10 chances that a precursor reacts at a collision were 4.2 decades off, too high in 8, which misses, and is no better than guessing one value for all (rev-vdW-DF2 was 4.0 decades off, too high in 8, and misses). About half of those references are our estimates from the dose that saturates a face, whereas the calculation is for its best site. The 12 chances that H₂ or CH₄ reacts at a collision with a metal were 1.6 decades off, too high in 12, which passes (rev-vdW-DF2 was 1.0 decades off, too high in 10, and passes). The 43 full layers' densities were 27% off, which misses. On metals the outcome was right for 42 of 43 molecules that react on heating, and 18 of 27 that leave whole, which misses. Another 5 of its slowest cases hadn't ended. No rate was checked for a precursor of Mo, Ru or Hf, on a native oxide, or for any precursor on a layer. These are calculated steps on ideal slabs, and no forecast of whether or where a film grows, even where the methods agree. A rule that we built on such steps called 22 of 50 published cases of selective deposition rightly (44%), where always saying “no selectivity” gets 25."], "members": [{"member": "H₂ [hydrogen]", "note": "C₅H₄N* + H₂ → pyridine + H*. In r²SCAN+rVV10 its products lie 0.32 eV above that top, which can matter more to its rate. In r²SCAN+rVV10 that rate is 10^-2.1 s⁻¹. Its cell is the wider one.", "r²SCAN+rVV10": 1.57, "rev-vdW-DF2": 1.6, "optB88-vdW": 1.63}, {"member": "H₂O [water]", "note": "C₅H₄N* + H₂O → pyridine + OH*. In r²SCAN+rVV10 that rate is 10^4.7 s⁻¹. Its cell is the wider one. ", "r²SCAN+rVV10": 0.86, "rev-vdW-DF2": 0.86, "optB88-vdW": 0.86}], "agreement": {"margin": 0.05, "all methods": {"on_each_member's_sign": {"agree": 2, "disagree": 0}, "on_each_pair's_order": {"agree": 1, "disagree": 0}}, "rev-vdW-DF2 against r²SCAN+rVV10": {"on_each_member's_sign": {"agree": 2, "disagree": 0}, "on_each_pair's_order": {"agree": 1, "disagree": 0}, "mean_difference": 0.015, "mean_absolute_difference_as_percent_of_the_mean_size": 1.2, "mean_absolute_difference_in_changes_between_members_as_percent_of_their_mean_size": 4.2}, "optB88-vdW against r²SCAN+rVV10": {"on_each_member's_sign": {"agree": 2, "disagree": 0}, "on_each_pair's_order": {"agree": 1, "disagree": 0}, "mean_difference": 0.03, "mean_absolute_difference_as_percent_of_the_mean_size": 2.5, "mean_absolute_difference_in_changes_between_members_as_percent_of_their_mean_size": 8.5}}}]}